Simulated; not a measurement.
{"formula": "KFe2Mo2O10H3", "space_group": "C2/m", "property": "band gap", "method": {"name": "HSE06, without phonons or spin–orbit coupling", "program": "dft", "known_error": "In our tests on 44 magnetic insulators of 3d metals, HSE06 missed the measured gap, mostly an edge of absorption, by 0.7 eV on average, and was usually too wide."}, "notes": ["Excitations within a partly filled d shell can absorb light far below this gap.", "Coordinates of k are in the reciprocal axes of the conventional cell.", "The remaining notes are on the crystal's structure and ground state.", "r²SCAN+U can choose the wrong magnetic order, or give one to a crystal that really has none."], "values": {"band_gap_eV": 2.72, "gap_type": "direct", "valence_top_at": "zone-boundary point k = (0.5, 0.5, 0)", "conduction_bottom_at": "zone-boundary point k = (0.5, 0.5, 0)", "least_direct_gap_eV": 2.72, "sizes_of_the_largest_moments_within_atomic_spheres_μB": {"Fe": 3.45}}, "structure": {"cell": {"a": 9.557, "b": 6.645, "c": 7.829, "beta": 116.21}, "sites": [["K", "2a", 0, 0, 0], ["Fe", "4f", 0.25, 0.25, 0.5], ["Mo", "4i", 0.4203, 0, 0.2182], ["O", "4i", 0.1423, 0, 0.5751], ["O", "4i", 0.2825, 0, 0.9817], ["O", "4i", 0.3189, 0, 0.366], ["O", "8j", 0.0395, 0.2832, 0.2634], ["H", "2c", 0, 0, 0.5], ["H", "4i", 0.177, 0, 0.7124]], "relaxed_in": "r²SCAN+U (U = 2.5 eV on Fe and 2.7 eV on Mo)", "starting_structure": "a calculated one from the Materials Cloud three-dimensional crystals database, as copied in the data set Massive Atomic Diversity"}, "ground_state": {"method": "r²SCAN+U", "program": "dft", "energy_above_hull_meV_per_atom": 14, "band_gap_eV": 2.21, "magnetic_order": "antiferromagnetic"}, "notes_on_the_results": {"notes": ["The conduction bands are as low at the zone-boundary point k = (0.5, 0.5, −0.5), to within 0.01 eV."]}, "run_times": {"this_property": ["HSE06 single point with band energies (18 atoms, 45 k-points, bands at 6 k-points, spin-polarised): 1.8 min on 16 vCPUs (AMD EPYC)."]}}